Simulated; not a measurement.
{"formula": "Ce6Si4S17", "space_group": "P-1", "property": "a calculation that gave no result", "of": "relaxed structure and ground state", "method": {"name": "optB88-vdW", "program": "VASP 6.6.1", "in_general": "The crystal is relaxed with density functional theory in VASP, a plane-wave PAW code, using optB88-vdW, a nonlocal van der Waals functional, with spin. DFT starts from a learned potential's guess (PET-MAD or PET-OMat) where that lies near the starting structure, and from the starting structure too where the guess goes far. A few collinear magnetic orders are tried wherever a moment survives, and the relaxation keeps the starting symmetry unless such an order lowers it. All this is at 0 K, for perfectly ordered crystals, without zero-point energy, spin–orbit coupling or a Hubbard U. VASP gives the energies, forces and stresses, and our own optimiser moves the atoms and the cell, with the stress corrected for the finite cutoff."}, "notes": ["Its times may leave out other runs that it had begun."], "structure": {"relaxed_in": null, "starting_structure": "a measured one from the Crystallography Open Database", "before_relaxation": {"space_group": "P-1", "cell": {"a": 8.958, "b": 10.002, "c": 14.265, "alpha": 82.19, "beta": 86.89, "gamma": 89.51}, "sites": [["Ce", "2i", 0.0225, 0.2687, 0.4591], ["Ce", "2i", 0.0816, 0.5789, 0.1666], ["Ce", "2i", 0.1061, 0.8846, 0.8183], ["Ce", "2i", 0.3303, 0.9135, 0.3421], ["Ce", "2i", 0.372, 0.569, 0.6733], ["Ce", "2i", 0.4467, 0.2395, 0.0006], ["Si", "2i", 0.2311, 0.9382, 0.0987], ["Si", "2i", 0.25, 0, 0.5846], ["Si", "2i", 0.2513, 0.559, 0.9227], ["Si", "2i", 0.2735, 0.5567, 0.3949], ["S", "2i", 0.0097, 0.8719, 0.1133], ["S", "2i", 0.0137, 0.9964, 0.6229], ["S", "2i", 0.0422, 0.6473, 0.9524], ["S", "2i", 0.0718, 0.6453, 0.721], ["S", "2i", 0.1059, 0.7, 0.346], ["S", "2i", 0.1841, 0.4821, 0.5327], ["S", "2i", 0.2477, 0.1134, 0.1681], ["S", "2i", 0.2585, 0.3851, 0.8502], ["S", "2i", 0.2946, 0.8095, 0.5402], ["S", "2i", 0.2972, 0.4107, 0.3047], ["S", "2i", 0.3117, 0.1351, 0.4627], ["S", "2i", 0.3215, 0.9808, 0.9572], ["S", "2i", 0.3407, 0.5015, 0.0567], ["S", "2i", 0.3555, 0.0297, 0.7074], ["S", "2i", 0.3674, 0.7844, 0.1666], ["S", "2i", 0.3855, 0.7114, 0.8395], ["S", "2i", 0.4818, 0.652, 0.3981]]}}, "notes_on_the_results": {"notes": ["The electrons did not reach self-consistency."]}, "run_times": {"this_calculation": ["The learned potential PET-MAD, first guess at the structure, which DFT may not use (54 atoms): 14 s on 4 vCPUs (Intel Xeon).", "VASP, optB88-vdW single point, with its SCF unconverged, 2 runs (54 atoms, 4 k-points, spin-polarised, light settings): 1.8 to 2.3 h each on 32 vCPUs (AMD EPYC).", "VASP, check of an input that wasn't run, unfinished: 1 s on 32 vCPUs (AMD EPYC).", "Together these used 133 vCPU-hours."]}}